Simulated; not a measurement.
{"molecule": "TiEt4", "what": "How tetraethyltitanium ionises, takes up an electron and breaks into ions, in the gas", "formula": "C8H20Ti", "ligands": {"Et": "ethyl"}, "about": "Each species is calculated as one molecule in vacuum, in its lowest form found. Molecules are chosen to fill series, and some have never been made.", "series": ["The ions of MEt4, in the gas", "The ions of TiX4, in the gas", "The ions of TiEt₄₋ₙClₙ, in the gas", "Ions by the loss of Et from MEt4, in the gas", "Ions by the loss of X from TiX4, in the gas"], "method": {"program": "PySCF 2.15.1, with density fitting. Our own code converges most of its orbitals, by direct minimisation, moves the atoms, and does some of its sums in a faster order.", "structures": "Relaxed in ωB97X-D3(BJ) and def2-TZVP (def2-SVP on C and H past 12 atoms), with core potentials beyond Kr, and with diffuse s and p functions for an anion. Differences of its forces gave the harmonic vibrations. Hirshfeld's charges and spins rest on spherical, spin-restricted Hartree–Fock atoms in their ground configurations, with fractional fillings.", "search": "A neutral's shapes, conformers and spins were searched with the learned potential OrbMol-v2, and then with DFT. Each ion was relaxed in its likely spins, first in def2-SVP, from the neutral's structure, from forms that the potential proposed and, with up to 8 atoms, from stretched and bent ones. It's the lowest form that any start reached, even if its bonds changed. Other isomers weren't searched for, and may lie lower.", "energies": "Differences of single points on those structures, with all electrons and scalar relativity (X2C), in x2c-TZVPPall with diffuse s, p and d functions (on H, x2c-TZVPall with a diffuse s). Each electronic state is the lowest found in ωB97X-D3(BJ), and the other methods start from it. Open shells are unrestricted, and so is a singlet where that was found to lower it. The main method is ωB97M-V, whose VV10 term is added after convergence, and B2GP-PLYP is a double hybrid. Each species has the spin that is lowest in ωB97M-V, unless all three other functionals put another lower. PBE0, and r²SCAN more so, tend to spread a hole or an extra electron too widely, which makes such ions too stable. An anion counts only if it holds its electron, in ωB97M-V and at its own structure, since the energy of one that doesn't depends on the basis.", "shared_terms": "Every method's value includes the same spin–orbit shift, from two-component X2C with Boettger's screening, in a split-valence basis, with 30% exact and 70% non-collinear Slater exchange, whose spin part is scaled where a transition metal's spin would otherwise change. In tests that scaling itself lowered a state by up to 0.14 eV (2% of an ionisation energy), and which states had it isn't recorded. The shift can also miss much of a degenerate level's lowering, which matters most in small radicals of heavy metals. Adiabatic values and thresholds are for 0 K, with the same unscaled zero-point energies. Vertical ones have none. An affinity is positive where the anion lies below the neutral.", "neutrals_whose_search_was_refined_in_PBE0-D3(BJ)_in_dft": ["TiEt4", "TiEt3", "C2H5"]}, "checks_against_measurements": ["On 24 measured vertical ionisation energies of transition metals' compounds (d⁰ and d¹⁰ halides and oxides, metallocenes and two carbonyls), ωB97M-V is off by a mean of 0.22 eV (2.3%), which passes the limit of 5% that was set beforehand, as do its trends. It had no case like this one, so this counts as unchecked.", "On 23 measured adiabatic ionisation energies of transition metals' compounds (small oxides, carbonyls, Cp compounds and three monofluorides), ωB97M-V is off by a mean of 0.22 eV (2.9%), which passes the limit of 5% that was set beforehand, as do its trends. It had no case like this one, so this counts as unchecked.", "On 36 measured adiabatic electron affinities of transition metals' compounds (mostly oxides and carbonyls, with only two halides), ωB97M-V is off by a mean of 0.20 eV (9.8%), which passes the limit of 12% that was set beforehand, as do its trends. It had no case like this one, so this counts as unchecked.", "On 14 measured vertical detachment energies (two thirds of them of metal halides' closed-shell anions), ωB97M-V is off by a mean of 0.13 eV (2.7%), but that is too few to judge. It gave no value for 1 more. Its mean signed error is -2.0%, and its largest is 0.22 eV. Its differences between related molecules are 17% off, and 5 of the 5 that are clearly not zero have the right sign. The other methods' mean errors are PBE0-D3(BJ) 11.1% on 14, r²SCAN-D4 15.0% on 14, B2GP-PLYP-D3(BJ) 5.4% on 14, CCSD(T) 1.2% on 14.", "On 16 measured thresholds of dissociative ionisation (of halomethanes, three hydrides and three carbonyls), ωB97M-V is off by a mean of 0.25 eV (2.1%), which passes the limit of 3% that was set beforehand, as do its trends. It had no case like this one, so this counts as unchecked.", "Vertical affinities and the other thresholds have no check of their own."], "check_of_the_search": "120 of these molecules, of up to 25 atoms, were drawn at random and calculated again from other starts, with twice the search. Of 63 main-group ones, 59 kept their ionisation energies and adiabatic affinity within 0.05 eV (about 0.5% of an ionisation energy), and in 1 a value changed by over 0.2 eV or only one search found the ion. Of 57 with a transition metal, 54 kept their ionisation energies and adiabatic affinity within 0.05 eV (about 0.5% of an ionisation energy), and in none a value changed by over 0.2 eV or only one search found the ion.", "check_in_a_second_code": "Psi4 1.11 repeated ωB97M-V's single points for 56 small molecules drawn at random, from its own first guess and with no search for the electronic state. Of 99 adiabatic ionisation energies and affinities, 88 agree within 0.02 eV (about 0.2% of an ionisation energy, or 1% of an affinity), and 9 differ by over 0.1 eV. In 8 of those Psi4's total energies are the higher, as they would be if it stopped in a higher state. The median difference is 0.3 meV. ", "doubts": ["For 53 smaller compounds of Ti(IV), ωB97M-V's adiabatic affinities were a median 0.24 eV (14%) above CCSD(T)'s, its covalent bond energies 0.31 eV (8%) below, and its thresholds of attachment 0.37 eV (15%) below. The double hybrid's medians were within about 0.1 eV.", "Some of these results are doubtful; see the notes after them."], "ionisation": {"vertical_ionisation_energy": {"eV": {"ωB97M-V": 8.69, "PBE0-D3(BJ)": 8.33, "r²SCAN-D4": 8.1, "B2GP-PLYP-D3(BJ)": 8.59}, "agreement": "They agree on its sign, and span 0.59 eV (7% of ωB97M-V's).", "of_which_eV": {"spin–orbit": 0.0}}, "adiabatic_ionisation_energy": {"the_ion_is": "rearranged", "eV": {"ωB97M-V": 7.48, "PBE0-D3(BJ)": 7.33, "r²SCAN-D4": 7.22, "B2GP-PLYP-D3(BJ)": 7.42}, "agreement": "They agree on its sign, and span 0.26 eV (3% of ωB97M-V's).", "of_which_eV": {"zero-point": 0.01, "spin–orbit": 0.0}}, "the_ion's_relaxation_from_the_neutral's_structure_in_ωB97M-V_eV": -1.22, "the_orbital_that_is_emptied_in_ωB97M-V": {"percent_on": {"C 2p": 59, "Ti 3d": 26, "H 1s": 10}, "rms_radius_Å": 1.6, "without_that_electron_it_is_a": "doublet"}, "notes": ["TiEt4⁺ has 2 new Ti–C contacts at a bonding distance (2.42, 2.45 Å) and 3 new Ti–H contacts at a bonding distance (2.03, 2.06, 2.14 Å).", "A spectrum is unlikely to show the adiabatic value, since that form is so unlike the neutral, and a barrier may lie between them."]}, "attachment": {"vertical_electron_affinity": {"eV": {"ωB97M-V": 0.24, "PBE0-D3(BJ)": 0.12, "r²SCAN-D4": 0.1, "B2GP-PLYP-D3(BJ)": -0.04}, "agreement": "They leave its sign open, as one is within 0.05 eV of zero, and span 0.28 eV (117% of ωB97M-V's).", "of_which_eV": {"spin–orbit": 0.0}}, "adiabatic_electron_affinity": {"eV": {"ωB97M-V": 0.78, "PBE0-D3(BJ)": 0.62, "r²SCAN-D4": 0.4, "B2GP-PLYP-D3(BJ)": 0.5}, "agreement": "They agree on its sign, and span 0.38 eV (49% of ωB97M-V's).", "of_which_eV": {"zero-point": 0.12, "spin–orbit": 0.0}}, "anion's_vertical_detachment_energy": {"eV": {"ωB97M-V": 1.09, "PBE0-D3(BJ)": 0.9, "r²SCAN-D4": 0.64, "B2GP-PLYP-D3(BJ)": 0.76}, "agreement": "They agree on its sign, and span 0.45 eV (41% of ωB97M-V's).", "of_which_eV": {"spin–orbit": 0.0}}, "the_ion's_relaxation_from_the_neutral's_structure_in_ωB97M-V_eV": -0.43, "the_extra_electron's_orbital_in_the_relaxed_anion_in_ωB97M-V": {"percent_on": {"Ti 3d": 92}, "rms_radius_Å": 1.2, "without_that_electron_it_is_a": "singlet"}}, "breaking": {"a_threshold_is": "The least energy that an electron has to bring, for two parts at rest in their lowest forms. An ion can appear later than that, since no barrier or rate of breaking is calculated, and attachment happens only at the molecule's resonances, which aren't calculated either. A negative threshold means that the step gives out energy. To break a bond into neutrals or an ion pair, an electron usually has to excite the molecule first, which can take several eV more than the energy given. Only the breaks that are listed were calculated, and another, such as one within a ligand or the loss of H2 or HX, may need less.", "breaks": [{"parts": [{"species": "TiEt3", "name": "triethyltitanium", "spins": {"TiEt3": "doublet", "TiEt3⁺": "singlet", "TiEt3⁻": "triplet"}, "in_ωB97M-V_eV": {"adiabatic ionisation energy, to TiEt3⁺ (rearranged)": 5.5, "adiabatic electron affinity, to TiEt3⁻ (rearranged)": 0.47}, "notes": ["TiEt3 has 1 further Ti–H contact at a bonding distance (2.10 Å).", "TiEt3⁺ has 2 new Ti–C contacts at a bonding distance (2.43 Å) and 2 new Ti–H contacts at a bonding distance (2.05 Å).", "TiEt3⁻ has 1 stretched or broken Ti–H bond (3.38 Å).", "In the search's def2-SVP, the lowest form with the neutral's bonds is a triplet 0.1 eV higher, which may not be a minimum."]}, {"species": "C2H5", "name": "ethyl radical", "spins": {"C2H5": "doublet", "C2H5⁺": "singlet", "C2H5⁻": "singlet"}, "in_ωB97M-V_eV": {"adiabatic ionisation energy": 7.99, "adiabatic electron affinity": -0.24}}], "thresholds": [{"bond dissociation energy at 0 K": "TiEt4 → TiEt3 + C2H5", "eV": {"ωB97M-V": 2.49, "PBE0-D3(BJ)": 2.46, "r²SCAN-D4": 2.48, "B2GP-PLYP-D3(BJ)": 2.69}, "agreement": "They agree on its sign, and span 0.23 eV (9% of ωB97M-V's).", "of_which_eV": {"zero-point": -0.17, "spin–orbit": 0.0}}, {"dissociative ionisation": "e⁻ + TiEt4 → TiEt3⁺ (rearranged) + C2H5 + 2 e⁻", "eV": {"ωB97M-V": 8.0, "PBE0-D3(BJ)": 7.85, "r²SCAN-D4": 7.75, "B2GP-PLYP-D3(BJ)": 7.96}, "agreement": "They agree on its sign, and span 0.25 eV (3% of ωB97M-V's).", "of_which_eV": {"zero-point": -0.09, "spin–orbit": 0.0}, "dissociation_energy_of_TiEt4⁺_into_these_in_ωB97M-V_eV": 0.51}, {"dissociative ionisation": "e⁻ + TiEt4 → TiEt3 + C2H5⁺ + 2 e⁻", "eV": {"ωB97M-V": 10.49, "PBE0-D3(BJ)": 10.62, "r²SCAN-D4": 10.77, "B2GP-PLYP-D3(BJ)": 10.78}, "agreement": "They agree on its sign, and span 0.29 eV (3% of ωB97M-V's).", "of_which_eV": {"zero-point": -0.13, "spin–orbit": 0.0}, "dissociation_energy_of_TiEt4⁺_into_these_in_ωB97M-V_eV": 3.01}, {"dissociative attachment": "e⁻ + TiEt4 → TiEt3⁻ (rearranged) + C2H5", "eV": {"ωB97M-V": 2.03, "PBE0-D3(BJ)": 2.06, "r²SCAN-D4": 2.21, "B2GP-PLYP-D3(BJ)": 2.33}, "agreement": "They agree on its sign, and span 0.30 eV (15% of ωB97M-V's).", "of_which_eV": {"zero-point": -0.25, "spin–orbit": 0.0}, "dissociation_energy_of_TiEt4⁻_into_these_in_ωB97M-V_eV": 2.81}, {"dissociative attachment": "e⁻ + TiEt4 → TiEt3 + C2H5⁻", "eV": {"ωB97M-V": 2.74, "PBE0-D3(BJ)": 2.85, "r²SCAN-D4": 2.92, "B2GP-PLYP-D3(BJ)": 3.03}, "agreement": "They agree on its sign, and span 0.29 eV (11% of ωB97M-V's).", "of_which_eV": {"zero-point": -0.21, "spin–orbit": 0.0}, "dissociation_energy_of_TiEt4⁻_into_these_in_ωB97M-V_eV": 3.52}, {"ion pair": "e⁻ + TiEt4 → TiEt3⁺ (rearranged) + C2H5⁻ + e⁻", "eV": {"ωB97M-V": 8.24, "PBE0-D3(BJ)": 8.24, "r²SCAN-D4": 8.19, "B2GP-PLYP-D3(BJ)": 8.3}, "agreement": "They agree on its sign, and span 0.11 eV (1% of ωB97M-V's).", "of_which_eV": {"zero-point": -0.13, "spin–orbit": 0.0}}]}], "notes": ["In ωB97M-V the lowest dissociative ionisation here is e⁻ + TiEt4 → TiEt3⁺ (rearranged) + C2H5 + 2 e⁻, at 8.00 eV. It's the lowest in the other methods too.", "Of the thresholds given, the lowest whose ion keeps its own bonds is e⁻ + TiEt4 → TiEt3 + C2H5⁺ + 2 e⁻, at 10.49 eV.", "In ωB97M-V the lowest dissociative attachment here is e⁻ + TiEt4 → TiEt3⁻ (rearranged) + C2H5, at 2.03 eV. It's the lowest in the other methods too.", "Of the thresholds given, the lowest whose ion keeps its own bonds is e⁻ + TiEt4 → TiEt3 + C2H5⁻, at 2.74 eV."]}, "structures": [{"species": "TiEt4", "spin": "singlet", "in_ωB97X-D3(BJ)": {"parts": [{"part": "Ti", "count": 1, "Hirshfeld_charge_e": 0.51}, {"part": "Et", "count": 4, "distances_Å": {"Ti–C": 2.068}, "Hirshfeld_charge_e": -0.13}], "angles_degrees": {"C–Ti–C": [109, 110, 111]}, "zero_point_energy_eV": 6.941, "atoms_Å": "Ti 0.000 0.000 0.000; C -2.687 0.618 1.044; C -1.783 1.040 -0.120; H -2.995 -0.437 0.955; H -2.176 0.723 2.018; H -3.612 1.219 1.107; H -1.537 2.118 -0.068; H -2.267 0.864 -1.098; C 0.826 2.082 2.065; C 1.052 0.619 1.667; H 1.448 2.389 2.924; H 1.066 2.769 1.235; H -0.224 2.268 2.344; H 0.790 -0.071 2.492; H 2.117 0.431 1.426; C 1.744 1.762 -1.668; C 1.117 0.364 -1.698; H 2.495 1.852 -0.866; H 2.250 2.023 -2.615; H 0.986 2.545 -1.490; H 0.409 0.261 -2.544; H 1.881 -0.426 -1.822; C -1.328 -2.445 -1.044; C -0.418 -2.020 0.115; H -1.533 -3.530 -1.049; H -2.305 -1.934 -1.001; H -0.879 -2.202 -2.023; H 0.549 -2.559 0.085; H -0.878 -2.239 1.097"}}, {"species": "TiEt4⁺", "spin": "doublet", "⟨S²⟩_in_ωB97M-V": 0.75, "starts_relaxed": {"by the learned potential": 33, "by DFT": 3}, "in_ωB97X-D3(BJ)": {"parts": [{"part": "Ti", "count": 1, "Hirshfeld_charge_e": 0.45, "Hirshfeld_spin": 0.14}, {"part": "Et", "count": 3, "distances_Å": {"Ti–C": 2.023}, "Hirshfeld_charge_e": 0.1, "Hirshfeld_spin": 0.02}, {"part": "Et", "count": 1, "distances_Å": {"Ti–C": 2.632}, "Hirshfeld_charge_e": 0.27, "Hirshfeld_spin": 0.82}], "angles_degrees": {"C–Ti–C": [83, 102, 111, 113, 115, 129]}, "zero_point_energy_eV": 6.951, "atoms_Å": "Ti 0.000 0.000 0.000; C -1.767 1.506 0.772; C -1.886 0.595 -0.428; H -2.478 1.272 1.576; H -0.760 1.406 1.302; H -1.812 2.579 0.539; H -1.962 1.110 -1.397; H -2.658 -0.182 -0.335; C 1.617 1.834 2.708; C 1.458 0.471 2.140; H 2.306 1.772 3.576; H 2.068 2.547 2.003; H 0.672 2.242 3.099; H 0.852 -0.265 2.681; H 2.252 0.059 1.498; C 1.482 1.777 -0.941; C 1.312 0.377 -1.492; H 2.506 2.016 -0.621; H 1.122 2.558 -1.625; H 0.872 1.957 -0.001; H 0.870 0.334 -2.498; H 2.208 -0.260 -1.441; C -0.414 -2.281 -0.694; C 0.023 -1.900 0.706; H 0.330 -2.878 -1.239; H -1.396 -2.771 -0.739; H -0.565 -1.381 -1.373; H 0.995 -2.313 1.009; H -0.732 -2.086 1.485"}}, {"species": "TiEt4⁻", "spin": "doublet", "⟨S²⟩_in_ωB97M-V": 0.75, "starts_relaxed": {"by the learned potential": 33, "by DFT": 3}, "in_ωB97X-D3(BJ)": {"parts": [{"part": "Ti", "count": 1, "Hirshfeld_charge_e": 0.39, "Hirshfeld_spin": 0.91}, {"part": "Et", "count": 4, "distances_Å": {"Ti–C": 2.176}, "Hirshfeld_charge_e": -0.35, "Hirshfeld_spin": 0.02}], "angles_degrees": {"C–Ti–C": [103, 113]}, "zero_point_energy_eV": 6.82, "atoms_Å": "Ti 0.000 0.000 0.000; C 0.431 2.612 1.683; C -0.637 1.549 1.390; H 1.373 2.149 2.032; H 0.144 3.362 2.451; H 0.688 3.179 0.768; H -1.574 2.038 1.048; H -0.903 1.010 2.326; C -0.521 2.031 -2.332; C 0.586 1.131 -1.763; H -0.258 2.555 -3.276; H -1.441 1.452 -2.539; H -0.808 2.814 -1.605; H 0.881 0.370 -2.518; H 1.500 1.733 -1.570; C -1.974 -2.296 0.811; C -1.567 -1.454 -0.406; H -2.257 -1.654 1.666; H -1.131 -2.920 1.161; H -2.829 -2.984 0.637; H -2.435 -0.857 -0.762; H -1.294 -2.120 -1.253; C 2.065 -2.355 -0.159; C 1.618 -1.226 0.782; H 2.943 -2.937 0.195; H 2.330 -1.962 -1.158; H 1.248 -3.083 -0.321; H 1.365 -1.644 1.780; H 2.462 -0.522 0.957"}}], "notes_on_the_results": {"doubts": ["The methods disagree on the spin of TiEt3⁻: the singlet is lower in r²SCAN-D4, by up to 0.02 eV. The relaxed TiEt3⁻ is taken as the triplet in every method."]}, "run_times": ["ωB97X-D3(BJ) relaxations of a neutral species, with its vibrations, and its single points in four functionals and with spin–orbit coupling, and its ions at that structure, its Hartree–Fock orbitals and its dipole in small fields, in PySCF (29 atoms): 1,621 s on 16 vCPUs (AMD EPYC).", "search over the ions' shapes, conformers and spins, with the learned potential OrbMol-v2, 3 runs (7 to 29 atoms): 40 to 253 s each on 4 vCPUs (AMD EPYC).", "ωB97X-D3(BJ) relaxations of a cation, with its vibrations, and its single points in four functionals and with spin–orbit coupling, in PySCF (29 atoms): 1,323 s on 16 vCPUs (AMD EPYC).", "ωB97X-D3(BJ) relaxations of an anion, with its vibrations, and its single points in four functionals and with spin–orbit coupling, in PySCF (29 atoms): 1,698 s on 16 vCPUs (AMD EPYC).", "ωB97X-D3(BJ) relaxations of a neutral species, with its vibrations, and its single points in four functionals and with spin–orbit coupling, and its ions at that structure, its Hartree–Fock orbitals and its dipole in small fields, in PySCF (22 atoms): 2,403 s on 8 vCPUs (AMD EPYC).", "ωB97X-D3(BJ) relaxations of a cation, with its vibrations, and its single points in four functionals and with spin–orbit coupling, in PySCF (22 atoms): 1,090 s on 8 vCPUs (Intel Xeon).", "ωB97X-D3(BJ) relaxations of an anion, with its vibrations, and its single points in four functionals and with spin–orbit coupling, in PySCF (22 atoms): 3,398 s on 8 vCPUs (Intel Xeon).", "ωB97X-D3(BJ) relaxations of a neutral species, with its vibrations, and its single points in four functionals and with spin–orbit coupling, and its ions at that structure, its Hartree–Fock orbitals and its dipole in small fields, in PySCF (7 atoms): 108 s on 4 vCPUs (AMD EPYC).", "ωB97X-D3(BJ) relaxations of a cation, with its vibrations, and its single points in four functionals and with spin–orbit coupling, in PySCF (7 atoms): 83 s on 4 vCPUs (AMD EPYC).", "ωB97X-D3(BJ) relaxations of an anion, with its vibrations, and its single points in four functionals and with spin–orbit coupling, in PySCF (7 atoms): 101 s on 4 vCPUs (Intel Xeon)."]}